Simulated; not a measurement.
{"formula": "MnPd6Cu5", "space_group": "Cmmm", "property": "altermagnetism and spin splitting", "method": {"name": "r²SCAN", "program": "dft", "known_error": "Its classing of a given order agreed with a second analysis for all 137 antiferromagnets in our tests, so it is as sure as the calculated order and structure."}, "notes": ["The remaining notes are on the crystal's structure and ground state.", "r²SCAN can give a metal moments that are too large, or that the real one lacks, and can choose the wrong order."], "values": {"is_altermagnet": false, "largest_spin_moment_within_a_sphere_μB": 4.1}, "structure": {"cell": {"a": 4.237, "b": 12.702, "c": 6.01}, "sites": [["Mn", "2a", 0, 0, 0], ["Pd", "4l", 0, 0.5, 0.2538], ["Pd", "8n", 0, 0.1685, 0.2524], ["Cu", "2d", 0, 0, 0.5], ["Cu", "4i", 0, 0.3334, 0], ["Cu", "4j", 0, 0.3347, 0.5]], "relaxed_in": "r²SCAN", "starting_structure": "a calculated one from the Open Quantum Materials Database"}, "ground_state": {"method": "r²SCAN", "program": "dft", "energy_above_hull_meV_per_atom": 0, "magnetic_order": "antiferromagnetic"}, "notes_on_the_results": {"notes": ["In the calculated order, spins are parallel out to 4.24 Å, and opposed in all of the Mn–Mn pairs at 6.01 Å and in all at 6.70 Å. The real crystal's pattern can be another.", "It isn't an altermagnet, since a translation takes one spin's atoms to the other's, which makes the two spins' bands the same at every k-point. None of the orders that were searched is one."]}}